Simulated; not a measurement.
{"formula": "Mg8Rh2Ag", "space_group": "C2/m", "property": "Bader charges", "method": {"name": "r²SCAN, with Bader's analysis of the density", "program": "our DFT code", "known_error": "In our tests on over 100 crystals, our DFT code's and VASP's mean charges of an element differed by 0.01 e in the median, and by about 0.3 e at most, in perchlorates, where our DFT code's match a calculation with all the electrons."}, "notes": ["Sites are numbered by element in the order of the structure's list, and are given only where an element's atoms differ by 0.05 e or more.", "A Bader charge is not an oxidation state: in a salt it's usually smaller, and in an alloy it also counts how the atoms share the space.", "Our own script averages the atoms' charges, and gives any maximum of the density on a bond between two like atoms of a non-metal or metalloid to those atoms.", "Electrons between the atoms, as in an electride, count as an atom's unless the density has a maximum there."], "structure": {"cell": {"a": 14.288, "b": 4.452, "c": 6.879, "beta": 113.59}, "sites": [["Mg", "4i", 0.1182, 0, 0.4611], ["Mg", "4i", 0.1798, 0, 0.9228], ["Mg", "4i", 0.3406, 0, 0.7715], ["Mg", "4i", 0.458, 0, 0.2684], ["Rh", "4i", 0.2864, 0, 0.3456], ["Ag", "2a", 0, 0, 0]], "relaxed_in": "r²SCAN", "starting_structure": "a calculated one from the Alexandria database"}, "values": {"mean_charges_e": {"Mg": 1.42, "Rh": -4.22, "Ag": -2.92}, "charges_of_unlike_sites_e": {"Mg1": 1.45, "Mg2": 1.44, "Mg3": 1.48, "Mg4": 1.31}, "mean_basin_volumes_Å3": {"Mg": 7.5, "Rh": 48.0, "Ag": 44.9}}, "ground_state": {"method": "r²SCAN", "program": "our DFT code", "energy_above_hull_meV_per_atom": 18, "magnetic_order": "none"}, "run_times": {"this_property": ["Our DFT code, r²SCAN single point with Bader charges (11 atoms, 480 k-points): 15 s on 16 vCPUs (AMD EPYC)."]}}